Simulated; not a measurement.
{"formula": "Nb5MoRu2", "space_group": "I4/mmm", "property": "optical response and colour of a metal", "method": {"name": "r²SCAN", "program": "dft", "known_error": "In our tests on 21 metals, its reflectance near 633 nm missed the measured one by 4 percentage points in the median, but by 19 to 28 in copper, TiN and AuAl₂, and in an earlier test by 38 in VN."}, "notes": ["The spectrum is that of independent particles, without local fields or spin–orbit coupling. The free electrons' damping isn't calculated, but taken as 0.1 eV. The transitions between bands are smeared by 0.1 eV, and their lifetimes, which would smooth peaks and dips, are left out.", "A reflectance is a flat surface's at normal incidence, and the colour is that of its mirror reflection in daylight. They and ε are means over polarisations. The film is free-standing and has that mean ε, and the sunlight is AM1.5G. The sphere is far smaller than the wavelength, and a value for a range is a mean over photon energy.", "The lowest plasmon is taken as the first energy at which ε₁ rises through zero with an ε₂ under 2, or under 5 if that zero is sharp. The strongest peak of energy loss can lie far higher. Over 8 eV ε₁ often grazes zero, so the plasmon can be many eV wide, and another zero could have counted. Its energy hasn't been tested against measurement."], "values": {"unscreened_plasma_energy_of_free_electrons_eV": 5.17, "polarisation_of_plasmon_and_onset": "none, as they are those of the mean ε", "lowest_plasmon_eV": 10.81, "interband_onset_eV": null, "reflectance_percent": {"450 nm": 61, "550 nm": 68, "633 nm": 68, "650 nm": 68}, "permittivity_at_633_nm": {"ε1": -8.1, "ε2": 43}, "interband_ε2": {"0.5 eV": 62, "0.75 eV": 57, "1 eV": 46, "1.25 eV": 52, "1.5 eV": 61, "2 eV": 41, "3 eV": 21, "5 eV": 17}, "plasmonic_quality_−ε1/ε2_at_633_nm": 0.19, "colour_CIELAB": {"L*": 86, "a*": -2, "b*": 5, "C*": 6}, "sunlight_absorbed_by_an_opaque_piece_percent": 33, "daylight_through_a_10_nm_film_percent": 10, "width_of_hyperbolic_range_eV": 0.0, "absorption_of_a_small_sphere_in_water_um2_per_um3": {"400 to 700 nm": 9.4, "700 to 1350 nm": 2.5}, "mean_interband_ε2_from_800_to_2500_nm": 54}, "structure": {"cell": {"a": 6.415, "c": 6.39}, "sites": [["Nb", "2a", 0, 0, 0], ["Nb", "8f", 0.25, 0.25, 0.25], ["Mo", "2b", 0, 0, 0.5], ["Ru", "4c", 0, 0.5, 0]], "relaxed_in": "r²SCAN", "starting_structure": "a calculated one from the Alexandria database"}, "ground_state": {"method": "r²SCAN", "program": "dft", "energy_above_hull_meV_per_atom": 3, "magnetic_order": "none"}, "notes_on_the_results": {"notes": ["The free electrons' plasma energy is 5.17 eV (5.1 across c and 5.2 along c). The mean ε₁ first rises through zero at 0.92 eV, but with an ε₂ of 52 that is too damped to count as a plasmon. The lowest zero that is sharp, or has little loss, is the plasmon at 10.81 eV.", "Up to 8 eV, the mean ε₂ of the transitions between bands has a local peak of 62 at 1.4 eV. It is already over 1 at 0.3 eV, the lowest energy that is looked at, so no onset is given. A clear window, in which it stays under 1 just above the plasmon, is looked for only where the plasmon lies under 5 eV.", "At 633 nm, depending on the polarisation, it reflects 69% across c and 67% along c, a contrast of 2 points.", "The absorption of a small sphere of it in water has no strong, clear peak between 0.5 and 5 eV, but rises to 29 μm² per μm³ by 5 eV. The sphere's plasmon needs ε₁ near −3.5 and a small ε₂.", "From 0.71 eV to 0.93 eV, ε₁ is negative for one polarisation and positive for another, and that is the widest of several such stretches. But to count as hyperbolic it has to be larger in size than ε₂ in both, and no such range is 0.05 eV wide. Within that stretch it comes nearest at 0.76 eV, where ε is −13 + 60i across c and 3.8 + 68i along c."]}, "run_times": {"this_property": ["r²SCAN single point with independent-particle optics (8 atoms, 8×8×8 k-mesh, 137 bands, k·p interpolation between the k-points): 95 s on 4 vCPUs (AMD EPYC)."]}}